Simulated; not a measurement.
{"formula": "Ca4AuIn", "space_group": "C2/c", "property": "relaxed structure and formation energy", "method": {"name": "r²SCAN", "program": "our DFT code", "known_error": "On alloys and other crystals with few anions or none in our tests, it missed measured formation enthalpies by 0.05 eV per atom and volumes by 1.5% on average. Its competing phases and elements may have used any of our builds. Put on one zero, their energies agreed within 0.13 meV per atom in nine of ten, but about one magnetic run in fifty ended in another state."}, "notes": ["The values with spin–orbit coupling rest on a further run, with no atom moved. All the others leave it out. In our tests on six compounds, our DFT code and VASP differed by 0.01 eV per atom on average in the coupling's effect on the formation energy.", "The hull is built from a list of measured and predicted phases of these elements, in the same method. Most of those were relaxed by a learned potential and then loosely by DFT, which in a few left the potential's cell as it was.", "In our tests the cohesive energies of 22 transition metals missed by 0.4 eV per atom on average, and a compound carries its elements' errors in proportion.", "The states at the Fermi level are averaged over about 0.1 eV.", "A label such as Ca1 counts that element's sites, in the structure's order.", "The formation energy is relative to fcc Ca, fcc Au and tetragonal In.", "Our list of phases has no other structure of this formula, so none was compared."], "values": {"formation_energy_eV_per_atom": -0.498, "energy_above_hull_meV_per_atom": 77, "cohesive_energy_eV_per_atom": 2.86, "band_gap_eV": 0.0, "states_at_fermi_level_per_eV_per_atom": 0.7, "unenhanced_sommerfeld_coefficient_mJ_per_K2_per_mol_of_atoms": 1.66, "density_g_per_cm3": 3.97, "volume_Å3_per_atom": 32.9, "magnetic_order": "none", "formation_energy_with_spin_orbit_eV_per_atom": -0.509, "band_gap_with_spin_orbit_eV": 0.0, "states_at_fermi_level_with_spin_orbit_per_eV_per_atom": 0.69, "dimensions_of_bonding": 3, "is_polar": false, "nearest_neighbours_Å": {"Ca–Au": 3.05, "Ca–In": 3.27}, "neighbours": {"Ca1": "2 Au at 3.16 and 3.20 Å, 2 In at 3.27 and 3.32 Å and 8 Ca at 3.68 to 4.03 Å", "Ca2": "2 Au at 3.05 and 3.09 Å, 2 In at 3.27 and 3.35 Å and 8 Ca at 3.68 to 4.03 Å", "Au": "8 Ca at 3.05 to 3.20 Å and 2 Au at 3.37 Å", "In": "8 Ca (4 at 3.27, 2 at 3.32 and 2 at 3.35 Å)"}, "lowest_mixture_of_other_formulas": [{"formula": "Ca5Au2In", "space_group": "I4/mcm", "share_of_atoms": 0.583, "formation_energy_eV_per_atom": -0.666, "structure_is_from": "Alexandria"}, {"formula": "Ca8In3", "space_group": "P-1", "share_of_atoms": 0.344, "formation_energy_eV_per_atom": -0.423, "structure_is_from": "the Materials Project"}, {"formula": "Ca5Au2", "space_group": "C2/c", "share_of_atoms": 0.073, "formation_energy_eV_per_atom": -0.573, "structure_is_from": "the Materials Project"}], "energy_above_that_mixture_meV_per_atom": 77}, "structure": {"cell": {"a": 9.568, "b": 14.289, "c": 6.729, "beta": 120.88}, "sites": [["Ca", "8f", 0.1191, 0.1761, 0.0817], ["Ca", "8f", 0.2066, 0.4386, 0.2872], ["Au", "4e", 0, 0.0037, 0.25], ["In", "4e", 0, 0.6339, 0.25]], "relaxed_in": "r²SCAN", "before_relaxation": {"source": "a calculated one from the Alexandria database", "space_group": "C2/c", "cell": {"a": 9.447, "b": 14.223, "c": 6.321, "beta": 114.23}, "sites": [["Ca", "8f", 0.1187, 0.1753, 0.0719], ["Ca", "8f", 0.206, 0.4302, 0.3219], ["Au", "4e", 0, 0.0016, 0.25], ["In", "4e", 0, 0.631, 0.25]]}}, "notes_on_the_results": {"notes": ["DFT reaches this structure both by itself and after a learned potential has taken the relaxation's first steps. No distortion of lower symmetry was looked for, except any that an order of spins or orbitals brings, so the crystal may be unstable against one.", "The relaxation ended with a net 0.16 μB in its cell of 12 atoms, which counts as only a trace, so the final run had no spin."]}, "run_times": {"relaxation_and_ground_state": ["The learned potential PET-MAD, first guess at the structure, which DFT may not use (12 atoms): 15 s on 4 vCPUs (AMD EPYC).", "Our DFT code, r²SCAN single point, 3 runs (12 atoms): from 26 s (90 k-points, light settings) to 77 s (24 k-points, spin-polarised) on 4 vCPUs (Intel Xeon), summing to 2.8 min.", "Our DFT code, r²SCAN single point, 2 runs (12 atoms): 25 s (90 k-points, spin-polarised, light settings) and 27 s (240 k-points) on 16 vCPUs (Intel Xeon).", "Our DFT code, r²SCAN relaxation, 4 runs (12 atoms, spin-polarised): from 37 s (45 k-points, 3 steps) to 2.7 min (105 k-points, 7 steps) on 16 vCPUs (Intel Xeon), summing to 7.0 min.", "Our DFT code, r²SCAN single point with band energies (12 atoms, 120 k-points, bands at 180 k-points): 32 s on 16 vCPUs (Intel Xeon).", "Our DFT code, r²SCAN single point with density of states (12 atoms, 48 k-points, 384-point k-mesh for the density of states): 23 s on 16 vCPUs (Intel Xeon).", "Our DFT code, r²SCAN+SOC single point with density of states (12 atoms, 48 k-points, 384-point k-mesh for the density of states): 1.7 min on 16 vCPUs (Intel Xeon).", "Together these used 3.0 vCPU-hours."]}}